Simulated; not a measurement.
{"series": "Core levels after adsorption of H2O2 on the bare nonpolar faces of hexagonal semiconductors", "what_changes": "the compound", "about": "These values are gathered from the members' own records, and the series may have further members that aren't given here. A pair of members is compared in the methods that have both. The methods disagree on it if two put it in opposite orders, each by more than any stated margin, and it's otherwise too close to tell if one is within that margin. Signs are counted likewise. A percentage is null where the mean size is within the margin. Agreement between methods doesn't show that they're right.", "quantities": [{"quantity": "O 1s binding energy from the clean face's vacuum level, in eV", "methods_and_checks": ["Plane-wave PAW DFT in VASP 6.6.1, as the difference of total energies with and without a core hole, corrected on a surface for the hole's periodic images. Each functional takes the same structure, which r²SCAN+rVV10 in our DFT code relaxed, mostly from a learned potential's proposal. Each element's binding energies are tied to one measured line, so the functionals' agreement on their size shows little, and it's their changes between members that test them. The runs have a frozen core, and on our test molecules r²SCAN's 2p shifts of Al, Si, P and S were on average 6 to 7% larger than all-electron PySCF's, by up to 0.6 eV, and some metals' were off by as large a share or more. A small shift whose initial- and final-state parts nearly cancel can be off by a larger one. A member with unlike atoms of an element gives the sort that its note names. Unless the quantity names an element, that atom can be of another element from one member to the next, as the one that binds comes first. Outside metals each face has its own zero, its vacuum level, so a change of binding energy between faces includes that of their potentials, and spectra wouldn't show it as it stands. Members can differ in their site and coverage, and their own records have the known errors."], "members": [{"member": "bare AlN(10-10)", "note": "1s of O in H2O2, bonded to H and O, and to Al of the surface; its own record has a doubt; its sort is unchecked against measurements. Its energy was slow to settle, probably as electrons drifted into a level that the hole pulls down, so every functional's value may include some or all of that transfer. Its values, but for PBEsol's, are from a second start, which stops sooner, with less transfer of electrons, and where a transfer is real the first may be the better.", "HSE06": 539.95, "PBEsol": 539.74}, {"member": "bare GaN(10-10)", "note": "1s of O in H2O2, bonded to H and O, and to Ga of the surface; its own record has a doubt; its sort is unchecked against measurements. Its energy was slow to settle, probably as electrons drifted into a level that the hole pulls down, so every functional's value may include some or all of that transfer.", "r²SCAN": 539.56, "HSE06": 539.77, "PBEsol": 539.64}]}, {"quantity": "shift from free H2O2's O bonded to H and O, in eV", "methods_and_checks": ["Plane-wave PAW DFT in VASP 6.6.1, as the difference of total energies with and without a core hole, corrected on a surface for the hole's periodic images. Each functional takes the same structure, which r²SCAN+rVV10 in our DFT code relaxed, mostly from a learned potential's proposal. Each element's binding energies are tied to one measured line, so the functionals' agreement on their size shows little, and it's their changes between members that test them. The runs have a frozen core, and on our test molecules r²SCAN's 2p shifts of Al, Si, P and S were on average 6 to 7% larger than all-electron PySCF's, by up to 0.6 eV, and some metals' were off by as large a share or more. A small shift whose initial- and final-state parts nearly cancel can be off by a larger one. A member with unlike atoms of an element gives the sort that its note names. Unless the quantity names an element, that atom can be of another element from one member to the next, as the one that binds comes first. Outside metals each face has its own zero, its vacuum level, so a change of binding energy between faces includes that of their potentials, and spectra wouldn't show it as it stands. Members can differ in their site and coverage, and their own records have the known errors."], "members": [{"member": "bare AlN(10-10)", "note": "1s of O in H2O2, bonded to H and O, and to Al of the surface; counted from free H2O2's O bonded to H and O; its own record has a doubt; its sort is unchecked against measurements. Its energy was slow to settle, probably as electrons drifted into a level that the hole pulls down, so every functional's value may include some or all of that transfer. Its values, but for PBEsol's, are from a second start, which stops sooner, with less transfer of electrons, and where a transfer is real the first may be the better.", "HSE06": -0.94, "PBEsol": -1.23}, {"member": "bare GaN(10-10)", "note": "1s of O in H2O2, bonded to H and O, and to Ga of the surface; counted from free H2O2's O bonded to H and O; its own record has a doubt; its sort is unchecked against measurements. Its energy was slow to settle, probably as electrons drifted into a level that the hole pulls down, so every functional's value may include some or all of that transfer.", "r²SCAN": -1.31, "HSE06": -1.12, "PBEsol": -1.33}]}, {"quantity": "shift from the substrate's own line, of a surface atom that the species has changed, in eV", "methods_and_checks": ["Plane-wave PAW DFT in VASP 6.6.1, as the difference of total energies with and without a core hole, corrected on a surface for the hole's periodic images. Each functional takes the same structure, which r²SCAN+rVV10 in our DFT code relaxed, mostly from a learned potential's proposal. Each element's binding energies are tied to one measured line, so the functionals' agreement on their size shows little, and it's their changes between members that test them. The runs have a frozen core, and on our test molecules r²SCAN's 2p shifts of Al, Si, P and S were on average 6 to 7% larger than all-electron PySCF's, by up to 0.6 eV, and some metals' were off by as large a share or more. A small shift whose initial- and final-state parts nearly cancel can be off by a larger one. A member with unlike atoms of an element gives the sort that its note names. Unless the quantity names an element, that atom can be of another element from one member to the next, as the one that binds comes first. Outside metals each face has its own zero, its vacuum level, so a change of binding energy between faces includes that of their potentials, and spectra wouldn't show it as it stands. Members can differ in their site and coverage, and their own records have the known errors."], "members": [{"member": "bare AlN(10-10)", "note": "2p3/2 of surface Al bonded to 3 N, and to O of the species; its sort is unchecked against measurements", "r²SCAN": 0.56, "HSE06": 0.59, "PBEsol": 0.54}, {"member": "bare GaN(10-10)", "note": "2p3/2 of surface Ga bonded to 3 N, and to O of the species; its sort is unchecked against measurements", "r²SCAN": 0.47, "HSE06": 0.53, "PBEsol": 0.44}], "agreement": {"margin": 0.1, "all methods": {"on_each_member's_sign": {"agree": 2, "disagree": 0}, "on_each_pair's_order": {"agree": 0, "disagree": 0, "too_close_to_tell": 1}}, "HSE06 against r²SCAN": {"on_each_member's_sign": {"agree": 2, "disagree": 0}, "on_each_pair's_order": {"agree": 0, "disagree": 0, "too_close_to_tell": 1}, "mean_difference": 0.045, "mean_absolute_difference_as_percent_of_the_mean_size": 8.7, "mean_absolute_difference_in_changes_between_members_as_percent_of_their_mean_size": null}, "PBEsol against r²SCAN": {"on_each_member's_sign": {"agree": 2, "disagree": 0}, "on_each_pair's_order": {"agree": 0, "disagree": 0, "too_close_to_tell": 1}, "mean_difference": -0.025, "mean_absolute_difference_as_percent_of_the_mean_size": 4.9, "mean_absolute_difference_in_changes_between_members_as_percent_of_their_mean_size": null}}}]}